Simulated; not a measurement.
{"material": "amorphous SiO₂/largely crystalline HfO₂ with an oxide layer of 75% V and 25% La", "family": "dipole layers between amorphous silica and largely crystalline hafnia", "design": {"dopant": "La", "codopant": "V", "share": 75}, "added_cations_1e14_per_cm2": {"La": 1.81, "V": 5.44}, "method": "Learned potentials made this structure. NEP89 quenched the two films, and PET-MAD relaxed them, and then, with every mass set to 25 u, melted the middle of the stack at 5000 K, held it at 3200 K for 4.5 ps, cooled it to 1400 K in 9 ps and then to 100 K, and relaxed it. r²SCAN at 500 eV (PAW, Γ point, dipole correction) then relaxed it for up to 12 steps, towards 0.12 eV/Å. Atoms tagged 0 stayed where the potentials put them, and those tagged 2 moved as one body. The undoped stacks' and crystalline oxides' values were calculated beforehand in the DFT code, with the same PAW files. A threshold shift is the vacuum step of a blank, which is the same stack with a layer of HfO₂, less this stack's.", "check_against_measurements": "This method missed its check: for six elements, differences between mean shifts were 0.32 V off, where 0.25 was allowed and predicting no change gives 0.44. That supports a large change's direction, and not its size. The other quantities are unchecked. No measured shift was compared for V.", "limits": "There is no silicon channel, gate metal or fixed charge, and the layer was put at the interface by hand. The potentials have no explicit long-range electrostatics. PET-MAD's energies favour large dipoles more than r²SCAN's do, so it probably exaggerates differences between layers. The slab's free faces can set its gap. The melt's height is fixed by an assumed volume for each oxide, which the added thickness mostly repeats.", "note": "This is one small glass. Its step scatters from glass to glass by 0.6 to 1.2 V, depending on the layer, so only the mean of many is a prediction. A state's shares are as the DFT code divides it among the atoms, and another division would give other shares.", "zero_of_the_shifts": "The blank only adds HfO₂ to HfO₂, which should shift nothing, yet its vacuum step lies 0.26 ± 0.05 V from that of the stack with no layer, for an unknown cause. So the zero of these shifts is unsure by about that much, and those from the blank were mostly more negative than the measured ones.", "threshold_shift_of_all_cells_V": {"mean": -0.343, "standard_error": 0.073, "cells": 127, "mean_from_the_stack_with_no_layer": -0.077}, "r2SCAN": {"vacuum_step_hafnia_less_silica_eV": -0.992, "slab_gap_eV": 1.5, "highest_filled_state_shares": {"Si": 0.0, "O": 0.94, "Hf": 0.06, "V": 0.0, "La": 0.0}, "lowest_empty_state_shares": {"Si": 0.0, "O": 0.26, "Hf": 0.02, "V": 0.72, "La": 0.0}, "threshold_shift_V": -0.481, "largest_force_left_eV_per_angstrom": 0.099, "dopants": {"La": {"effective_coordination_number": 5.84, "oxygen_bond_angstrom": 2.425, "share_of_its_oxygens_on_Si": 0.15, "share_of_its_oxygens_on_Hf": 0.69}, "V": {"effective_coordination_number": 3.86, "oxygen_bond_angstrom": 1.716, "share_of_its_oxygens_on_Si": 0.0, "share_of_its_oxygens_on_Hf": 0.62}}, "Si_O_Si_bridges": 47, "oxygens_on_one_Si": 2, "O_O_bonds": 0}, "structure_from_the_learned_potentials": {"cell_angstrom": [10.5, 10.5, 30.0], "elements": "Si Si O O O O O Si O O Si O O O Si O O O Si O O Si Si O O O O Si O O O O Si O Si O Si O Si O O O O O Si O Si Si Si O O Si Si O O O O O O Si O O O O O Si O Si Si O Si O O O O Hf O Hf Hf Hf O O O O O O Hf Hf Hf O O O Hf Hf Hf O O O O O Hf O O O O Hf Hf O O Hf O Hf O O O Hf Hf O O O Hf Hf O O Hf O Hf Hf O Hf O Hf O O O O O O O O O O O O O O O O O V V O V V La O V La V O O O O O O O O O O O", "tags": "00011101010000001100100100011011000111101101111110000000010110110001011022212212211211211212211211212222111122221212121212111122212211111111222211111111111111111111111111", "positions_angstrom": [[7.484, 8.54, 6.257], [7.099, 0.85, 6.246], [1.597, 6.34, 5.915], [5.846, 0.776, 11.997], [5.621, 4.278, 12.212], [8.402, 0.329, 11.465], [4.735, 9.194, 8.924], [2.463, 8.933, 11.918], [6.748, 2.186, 5.379], [0.4, 0.589, 10.95], [2.865, 2.581, 6.382], [6.34, 3.605, 7.49], [8.898, 7.745, 6.304], [1.711, 3.65, 5.945], [1.023, 4.974, 6.556], [5.766, 0.5, 7.145], [2.955, 4.818, 12.325], [8.224, 4.813, 12.012], [5.43, 6.338, 6.02], [4.28, 2.982, 5.742], [7.254, 2.632, 10.84], [6.027, 9.98, 8.396], [9.657, 0.68, 8.076], [10.087, 3.039, 11.497], [5.428, 6.012, 7.636], [2.886, 7.628, 7.872], [1.308, 4.886, 8.158], [4.112, 3.804, 11.841], [1.732, 6.191, 10.294], [9.919, 5.189, 6.364], [6.669, 0.357, 9.567], [0.368, 5.529, 12.422], [6.574, 5.019, 8.272], [10.076, 2.051, 8.87], [5.82, 3.424, 5.949], [1.747, 2.72, 10.2], [7.058, 1.032, 10.967], [3.791, 2.31, 12.444], [1.901, 5.957, 11.886], [6.456, 7.503, 5.591], [3.852, 1.112, 10.161], [9.883, 5.12, 10.017], [7.07, 8.876, 7.805], [2.485, 7.365, 12.429], [6.923, 4.163, 11.244], [6.584, 4.938, 9.87], [9.772, 4.625, 11.545], [4.261, 0.901, 11.739], [9.649, 10.022, 10.776], [3.097, 2.569, 7.981], [2.08, 8.963, 5.785], [1.762, 10.338, 6.616], [2.645, 7.499, 6.267], [8.332, 1.097, 7.265], [2.472, 10.2, 8.06], [7.482, 9.965, 5.445], [10.321, 6.966, 8.315], [2.453, 8.855, 10.286], [4.007, 6.961, 5.578], [0.584, 5.85, 9.22], [3.671, 9.989, 12.252], [2.395, 1.121, 5.861], [9.435, 9.985, 9.156], [4.087, 3.691, 10.207], [0.201, 0.15, 6.945], [9.241, 6.435, 7.194], [7.943, 5.784, 7.885], [0.286, 2.098, 10.367], [3.154, 8.936, 8.793], [9.862, 8.643, 11.535], [3.2, 2.493, 9.56], [5.884, 4.93, 5.293], [5.489, 4.121, 22.691], [5.492, 7.621, 22.684], [8.017, 0.627, 22.885], [7.847, 5.679, 19.486], [8.014, 7.626, 22.882], [4.233, 0.621, 24.268], [2.75, 2.563, 19.362], [9.483, 4.123, 24.28], [2.763, 7.618, 22.875], [5.864, 6.666, 18.907], [3.395, 7.463, 18.976], [0.242, 0.634, 22.687], [1.208, 5.91, 20.935], [9.264, 5.82, 20.946], [4.234, 4.119, 24.273], [5.148, 0.619, 20.582], [2.532, 9.45, 19.116], [5.523, 2.373, 24.648], [1.899, 3.987, 15.346], [0.238, 4.121, 22.697], [9.483, 7.624, 24.269], [10.09, 0.808, 17.063], [0.025, 4.184, 20.578], [3.083, 2.367, 24.703], [1.201, 3.881, 18.828], [1.421, 2.367, 20.924], [0.274, 9.376, 24.631], [8.524, 9.902, 16.769], [1.651, 9.372, 23.164], [0.241, 7.62, 22.686], [2.767, 0.624, 22.877], [3.084, 9.369, 24.689], [4.026, 6.035, 16.748], [10.41, 7.534, 20.483], [7.789, 2.427, 19.544], [0.599, 5.568, 17.013], [8.333, 5.879, 24.701], [9.486, 0.625, 24.271], [5.494, 0.631, 22.689], [1.647, 2.371, 23.177], [2.901, 1.143, 14.834], [5.522, 9.372, 24.636], [6.623, 2.375, 21.143], [6.899, 5.874, 23.173], [10.421, 0.59, 20.509], [8.014, 4.124, 22.894], [5.809, 8.625, 17.211], [3.084, 5.874, 24.699], [5.007, 7.546, 20.694], [6.902, 9.376, 23.172], [4.147, 2.52, 20.806], [4.016, 9.317, 20.562], [2.315, 9.75, 15.008], [9.361, 2.336, 20.881], [4.232, 7.618, 24.263], [1.646, 5.868, 23.176], [8.336, 9.374, 24.7], [5.192, 4.254, 20.659], [0.273, 5.876, 24.647], [6.899, 2.375, 23.179], [1.385, 9.366, 20.85], [8.599, 1.559, 15.539], [6.662, 5.883, 21.105], [3.564, 0.739, 19.182], [4.105, 5.878, 21.082], [4.271, 8.918, 14.872], [6.412, 0.882, 19.077], [9.027, 0.904, 18.817], [8.335, 2.374, 24.707], [5.522, 5.872, 24.64], [0.275, 2.371, 24.65], [2.763, 4.12, 22.891], [9.528, 7.505, 16.135], [5.948, 0.424, 15.833], [1.004, 0.527, 18.672], [6.553, 4.033, 19.13], [8.029, 9.735, 14.124], [0.497, 7.313, 16.837], [4.226, 6.067, 18.31], [1.513, 7.805, 15.558], [1.135, 3.892, 17.002], [7.678, 0.179, 15.469], [7.647, 9.294, 18.918], [4.618, 3.275, 15.262], [4.855, 9.58, 16.304], [9.897, 8.416, 13.811], [3.159, 2.728, 15.504], [0.84, 8.12, 18.417], [6.471, 9.304, 20.977], [0.498, 10.229, 15.686], [9.379, 9.374, 20.599], [3.855, 4.401, 18.957], [10.39, 2.824, 16.763], [2.632, 2.646, 17.228], [1.449, 9.47, 13.123], [8.889, 7.296, 18.969], [9.048, 4.095, 19.08], [3.217, 9.781, 17.013]]}, "structure_after_r2SCAN": {"cell_angstrom": [10.5, 10.5, 30.0], "elements": "Si Si O O O O O Si O O Si O O O Si O O O Si O O Si Si O O O O Si O O O O Si O Si O Si O Si O O O O O Si O Si Si Si O O Si Si O O O O O O Si O O O O O Si O Si Si O Si O O O O Hf O Hf Hf Hf O O O O O O Hf Hf Hf O O O Hf Hf Hf O O O O O Hf O O O O Hf Hf O O Hf O Hf O O O Hf Hf O O O Hf Hf O O Hf O Hf Hf O Hf O Hf O O O O O O O O O O O O O O O O O V V O V V La O V La V O O O O O O O O O O O", "tags": "00011101010000001100100100011011000111101101111110000000010110110001011022212212211211211212211211212222111122221212121212111122212211111111222211111111111111111111111111", "positions_angstrom": [[7.484, 8.54, 6.257], [7.099, 0.85, 6.246], [1.597, 6.34, 5.915], [5.82, 0.714, 12.0], [5.604, 4.29, 12.218], [8.394, 0.335, 11.467], [4.735, 9.194, 8.924], [2.437, 8.887, 11.892], [6.748, 2.186, 5.379], [0.378, 0.554, 10.933], [2.865, 2.581, 6.382], [6.34, 3.605, 7.49], [8.898, 7.745, 6.304], [1.711, 3.65, 5.945], [1.023, 4.974, 6.556], [5.766, 0.5, 7.145], [2.922, 4.774, 12.326], [8.22, 4.8, 11.999], [5.43, 6.338, 6.02], [4.28, 2.982, 5.742], [7.209, 2.615, 10.868], [6.027, 9.98, 8.396], [9.657, 0.68, 8.076], [10.093, 3.018, 11.503], [5.428, 6.012, 7.636], [2.886, 7.628, 7.872], [1.308, 4.886, 8.158], [4.104, 3.79, 11.845], [1.716, 6.167, 10.298], [9.919, 5.189, 6.364], [6.664, 0.354, 9.568], [0.349, 5.532, 12.415], [6.574, 5.019, 8.272], [10.076, 2.051, 8.87], [5.82, 3.424, 5.949], [1.748, 2.687, 10.208], [7.032, 1.012, 10.981], [3.797, 2.296, 12.449], [1.9, 5.936, 11.885], [6.456, 7.503, 5.591], [3.86, 1.109, 10.156], [9.88, 5.092, 10.008], [7.07, 8.876, 7.805], [2.551, 7.322, 12.39], [6.904, 4.153, 11.248], [6.581, 4.926, 9.869], [9.769, 4.601, 11.536], [4.234, 0.879, 11.74], [9.611, 10.009, 10.749], [3.097, 2.569, 7.981], [2.08, 8.963, 5.785], [1.762, 10.338, 6.616], [2.645, 7.499, 6.267], [8.332, 1.097, 7.265], [2.472, 10.2, 8.06], [7.482, 9.965, 5.445], [10.321, 6.966, 8.315], [2.435, 8.826, 10.263], [4.007, 6.961, 5.578], [0.575, 5.84, 9.218], [3.59, 9.989, 12.235], [2.395, 1.121, 5.861], [9.402, 9.983, 9.134], [4.08, 3.685, 10.211], [0.201, 0.15, 6.945], [9.241, 6.435, 7.194], [7.943, 5.784, 7.885], [0.285, 2.073, 10.369], [3.154, 8.936, 8.793], [9.756, 8.587, 11.435], [3.202, 2.484, 9.559], [5.884, 4.93, 5.293], [4.994, 3.826, 22.501], [4.997, 7.327, 22.494], [7.522, 0.333, 22.695], [7.376, 5.393, 19.292], [7.519, 7.331, 22.692], [3.738, 0.326, 24.078], [2.278, 2.235, 19.2], [8.988, 3.829, 24.09], [2.268, 7.323, 22.685], [5.412, 6.374, 18.702], [2.958, 7.207, 18.755], [-0.253, 0.339, 22.497], [0.724, 5.621, 20.719], [8.774, 5.523, 20.764], [3.739, 3.824, 24.084], [4.713, 0.327, 20.392], [2.101, 9.172, 18.971], [5.028, 2.078, 24.458], [1.63, 3.724, 15.176], [-0.256, 3.826, 22.507], [8.988, 7.33, 24.079], [9.7, 0.626, 16.878], [-0.455, 3.898, 20.385], [2.588, 2.072, 24.513], [0.749, 3.565, 18.636], [0.936, 2.063, 20.752], [-0.22, 9.081, 24.441], [8.216, 9.652, 16.558], [1.156, 9.077, 22.974], [-0.254, 7.325, 22.496], [2.272, 0.329, 22.688], [2.589, 9.074, 24.499], [3.594, 5.768, 16.55], [9.928, 7.236, 20.313], [7.324, 2.14, 19.358], [0.347, 5.336, 16.829], [7.838, 5.584, 24.512], [8.991, 0.33, 24.081], [4.999, 0.336, 22.499], [1.152, 2.076, 22.987], [2.717, 0.934, 14.704], [5.028, 9.077, 24.446], [6.143, 2.058, 20.944], [6.404, 5.579, 22.983], [9.967, 0.328, 20.328], [7.52, 3.83, 22.704], [5.549, 8.255, 16.928], [2.59, 5.579, 24.509], [4.559, 7.264, 20.499], [6.407, 9.081, 22.982], [3.672, 2.239, 20.62], [3.549, 9.026, 20.415], [2.023, 9.593, 14.94], [8.874, 2.054, 20.709], [3.737, 7.324, 24.073], [1.152, 5.574, 22.986], [7.841, 9.08, 24.51], [4.707, 3.977, 20.466], [-0.222, 5.581, 24.458], [6.404, 2.08, 22.989], [0.923, 9.092, 20.669], [8.253, 1.298, 15.317], [6.183, 5.596, 20.912], [3.146, 0.443, 19.014], [3.624, 5.606, 20.85], [3.943, 8.657, 14.698], [5.972, 0.583, 18.872], [8.614, 0.66, 18.61], [7.84, 2.079, 24.517], [5.028, 5.578, 24.45], [-0.22, 2.076, 24.46], [2.268, 3.825, 22.701], [9.202, 7.239, 15.928], [5.634, 0.139, 15.655], [0.61, 0.309, 18.503], [6.088, 3.738, 18.955], [7.733, 9.446, 13.93], [0.166, 7.072, 16.649], [3.769, 5.785, 18.118], [1.176, 7.621, 15.385], [0.793, 3.636, 16.814], [7.353, -0.098, 15.259], [7.248, 9.026, 18.708], [4.381, 3.062, 15.341], [4.569, 9.272, 16.124], [9.682, 8.217, 13.668], [2.901, 2.51, 15.412], [0.411, 7.879, 18.221], [6.013, 9.009, 20.759], [0.197, 10.071, 15.545], [8.928, 9.103, 20.397], [3.398, 4.119, 18.744], [10.01, 2.638, 16.504], [2.236, 2.346, 17.074], [1.316, 9.337, 13.016], [8.448, 7.005, 18.786], [8.589, 3.81, 18.887], [2.952, 9.506, 16.877]]}, "run_times": ["melt and quench of 2 cells with the learned potential PET-MAD, 64 runs (170 atoms): 3,049 to 9,246 s each on 4 vCPUs (AMD EPYC).", "r²SCAN relaxation, 128 runs (170 atoms): 120 to 1,245 s each on 16 vCPUs (AMD EPYC, Intel Xeon).", "HSE06 single point, 4 runs (170 atoms): 857 to 1,393 s each on 16 vCPUs (AMD EPYC, Intel Xeon)."]}